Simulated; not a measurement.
{"formula": "PbBeGeO4", "space_group": "Cm", "property": "electric field gradients and quadrupole couplings", "method": {"name": "r²SCAN", "program": "dft", "known_error": "In our tests on 74 crystals, 83 quadrupole couplings of various elements lay typically 10% from the measured ones, and within 25% four times in five, though small ones can be far off."}, "notes": ["The gradients are for atoms at rest. Vzz is the tensor's principal value of largest size. A coupling is the size of eQVzz/h, for the isotope's tabulated quadrupole moment Q (Stone, IAEA, INDC(NDS)-0833, 2021). A site's number counts its element's sites in the structure's order.", "Spin–orbit coupling is left out, which can move the gradients at and beside Pb. In our tests it moved some heavy elements' by next to nothing, and Bi's in Bi₂Se₃ by over half.", "We haven't compared a gradient at Pb with measurement, so the known error doesn't cover it.", "The remaining notes are on the crystal's structure and ground state.", "The gap in r²SCAN is typically 20 to 30% too narrow, by our tests.", "With spin–orbit coupling a gap in r²SCAN is usually too narrow, so it needn't be nearer the real one than the gap without."], "structure": {"cell": {"a": 8.621, "b": 5.358, "c": 4.897, "beta": 123.11}, "sites": [["Pb", "2a", 0, 0, 0], ["Be", "2a", 0.255, 0, 0.7236], ["Ge", "2a", 0.502, 0, 0.4703], ["O", "2a", 0.29, 0, 0.0844], ["O", "2a", 0.4576, 0, 0.7773], ["O", "4b", 0.1272, 0.2349, 0.4943]], "relaxed_in": "r²SCAN", "starting_structure": "a calculated one, made by putting other elements into a structure from the Materials Project or the Crystallography Open Database and relaxing it with the learned potential PET-OMat"}, "values": {"sites": {"Pb": {"Vzz_1e21_V_per_m2": -22.9, "asymmetry": 0.24}, "Be": {"Vzz_1e21_V_per_m2": -0.125, "asymmetry": 0.77, "isotope": "9Be", "quadrupole_coupling_size_MHz": 0.159, "highest_NQR_line_MHz": 0.087}, "Ge": {"Vzz_1e21_V_per_m2": 3.06, "asymmetry": 0.64, "isotope": "73Ge", "quadrupole_coupling_size_MHz": 14.5, "highest_NQR_line_MHz": 2.34}, "O1": {"Vzz_1e21_V_per_m2": 8.69, "asymmetry": 0.6, "Vzz_axis": "towards a neighbouring Ge", "isotope": "17O", "quadrupole_coupling_size_MHz": 5.38, "highest_NQR_line_MHz": 1.52}, "O2": {"Vzz_1e21_V_per_m2": 8.93, "asymmetry": 0.03, "Vzz_axis": "towards a neighbouring Ge", "isotope": "17O", "quadrupole_coupling_size_MHz": 5.53, "highest_NQR_line_MHz": 1.66}, "O3": {"Vzz_1e21_V_per_m2": 8.89, "asymmetry": 0.61, "Vzz_axis": "towards a neighbouring Ge", "isotope": "17O", "quadrupole_coupling_size_MHz": 5.5, "highest_NQR_line_MHz": 1.55}}}, "ground_state": {"method": "r²SCAN", "program": "dft", "energy_above_hull_meV_per_atom": 19, "magnetic_order": "none"}, "notes_on_the_results": {"notes": ["By Löwdin's projections, O1's p orbital along the axis of Vzz holds 1.54 electrons, and the two across it 1.76 each on average; O2's p orbital along the axis of Vzz holds 1.53 electrons, and the two across it 1.77 each on average; O3's p orbital along the axis of Vzz holds 1.54 electrons, and the two across it 1.76 each on average. These counts move charge from anions to cations, so they compare only between sites with like neighbours, and to about 0.03 electron. In our tests such counts followed large changes of a gradient, but not always those of about 10%."]}, "run_times": {"this_property": ["r²SCAN single point with electric field gradients (7 atoms, 392 k-points): 11 s on 4 vCPUs (AMD EPYC).", "r²SCAN single point (7 atoms, 392 k-points): 20 s on 4 vCPUs (Intel Xeon).", "Together these used 2.1 vCPU-minutes."]}}